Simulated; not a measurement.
{"formula": "KPO3", "space_group": "Pnma", "property": "lattice thermal conductivity", "of": {"temperature_K": 300}, "method": {"name": "harmonic phonons by finite displacements in r²SCAN", "program": "Our DFT code for the forces and phonopy 4.13 for the interpolation, with our own scripts for the force constants and sums", "known_error": "In our tests of r²SCAN, 11 of 136 crystals with a measured structure had an imaginary mode, and in 7 crystals whose lowest mode was at 20i to 73i cm⁻¹, VASP's lay within 9 cm⁻¹ of it."}, "notes": ["The remaining notes are on the crystal's structure and ground state.", "The gap in r²SCAN is typically 20 to 30% too narrow, by our tests."], "caution": "Some of these results are doubtful; see the notes after them.", "values": {"conductivity_W_per_m_K": null}, "structure": {"cell": {"a": 4.451, "b": 5.832, "c": 12.434}, "sites": [["K", "4c", 0.2234, 0.25, 0.0918], ["P", "4c", 0.3286, 0.25, 0.8275], ["O", "4c", 0.1768, 0.25, 0.7094], ["O", "8d", 0.2316, 0.53, 0.384]], "relaxed_in": "r²SCAN", "starting_structure": "a calculated one from the Materials Project"}, "ground_state": {"method": "r²SCAN", "program": "our DFT code", "energy_above_hull_meV_per_atom": 13, "magnetic_order": "none"}, "notes_on_the_results": {"notes": ["No conductivity was calculated, since the Boltzmann equation needs every phonon to be real.", "There are imaginary modes at 5 of the 8 wavevectors that were calculated. The lowest calculated mode is 52i cm⁻¹ at Γ. It has 96% of its kinetic energy on O. O moves furthest. So the crystal would distort at 0 K, unless zero-point motion prevents it. Heat can make such a structure stable, which harmonic phonons can't show.", "The remaining notes are on the crystal's structure and ground state.", "The crystal lies 13 meV per atom above another structure of this formula, one from the Materials Project in space group P2_1/c."]}, "run_times": {"this_property": ["Our DFT code, r²SCAN single point (20 atoms, 48 k-points): 20 s on 4 vCPUs (Intel Xeon).", "Our DFT code, r²SCAN single point, 79 runs: from 4 s (20 atoms, 48 k-points) to 38 s (40 atoms, 24 k-points) on 16 vCPUs, summing to 23 min.", "Our DFT code, r²SCAN DFPT permittivity and Born charges with their ground state (20 atoms, 36 k-points, further k-points of its own for the field's response): 29 s on 16 vCPUs (Intel Xeon).", "phonopy, phonon spectrum and thermal properties from given force constants (20 atoms): 4 s on 4 vCPUs (AMD EPYC).", "phonopy, phonon density of states from given force constants (20 atoms): 2 s on 4 vCPUs (AMD EPYC).", "Together these used 6.3 vCPU-hours."]}}